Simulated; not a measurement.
{"formula": "YNi2Ga3", "space_group": "P6/mmm", "property": "orbital make-up of the electronic states", "method": {"name": "r²SCAN, with Löwdin's projections of the states", "program": "our DFT code", "known_error": "In our tests on 61 crystals, our DFT code and VASP agreed within 0.05 eV on a centre and 1 point on a share nine times in ten, but another choice of orbitals often changes a share by 10 to 60% of itself, and typically moves a centre by 0.1 eV, or by 0.3 for an early metal's d and 0.7 for a metal's p."}, "notes": ["Our DFT code projects the states on free atoms' orbitals, made orthogonal by Löwdin's method, and our own script averages over energy, so counts and shares are approximate.", "A shell's centre is the mean energy of the middle 80% of its filled states, over all its element's atoms, and its marks are the means around their 10% and 90% points. Its count includes its share of the bonds, so a formally empty shell has one too.", "Energies are from the Fermi level, and states are counted down to −12 eV, or −17 for Y 4d, Ga 4s and Ga 4p. A shell may have gaps between its marks, so its centre is a mean and needn't be a level. Weight in a distant band can pull a mark far out, and the centre too.", "Densities of states are of both spins, and are converged to about 5%, except beside narrow peaks and in dips. Those at the Fermi level are averaged over about 0.1 eV, so beside a steep edge they take in its tail.", "The rest of the states lies in shells that aren't named, such as most elements' outer s, or in no orbital, as between the atoms. Most metals' empty p shells aren't projected on, so their neighbours' counts and shares take in part of that weight.", "The d shell of Y is wide enough to take in part of the neighbours' states, so its weight in the filled states and at the Fermi level can be too high."], "caution": "The crystal's structure or ground state is in some doubt; see the notes after the results.", "values": {"filled_shells": {"Y 4d": {"electrons_per_atom": 2.1, "centre_eV": -2.45, "lower_mark_eV": -7.1, "upper_mark_eV": -0.4}, "Ni 3d": {"electrons_per_atom": 8.9, "centre_eV": -1.84, "lower_mark_eV": -3.1, "upper_mark_eV": -0.8}, "Ga 4s": {"electrons_per_atom": 1.0, "centre_eV": -7.16, "lower_mark_eV": -10.1, "upper_mark_eV": -3.2}, "Ga 4p": {"electrons_per_atom": 2.4, "centre_eV": -3.62, "lower_mark_eV": -8.2, "upper_mark_eV": -0.7}}, "states_at_the_fermi_level_per_eV_per_atom": 0.57, "mean_states_per_eV_per_atom_in_ranges_from_the_fermi_level": {"−1.5 to 0 eV": 0.98, "−0.3 to 0 eV": 0.53, "0 to 0.3 eV": 0.43, "0 to 1.5 eV": 0.39}, "shares_at_the_fermi_level_percent": {"Ni 3d": 40, "Ga 4p": 34, "Y 4d": 19, "Ga 4s": 2, "the rest": 5}, "states_at_the_fermi_level_per_eV_per_atom_of_its_element": {"Y 4d": 0.65, "Ni 3d": 0.68, "Ga 4s": 0.023, "Ga 4p": 0.38}}, "structure": {"cell": {"a": 9.304, "c": 3.771}, "sites": [["Y", "1a", 0, 0, 0], ["Y", "2d", "1/3", "2/3", 0.5], ["Ni", "6k", 0.2878, 0, 0.5], ["Ga", "3f", 0.5, 0, 0], ["Ga", "6l", 0.1839, 0.3678, 0]], "relaxed_in": "r²SCAN", "starting_structure": "a calculated one from the Materials Project"}, "ground_state": {"method": "r²SCAN", "program": "our DFT code", "energy_above_hull_meV_per_atom": 110, "magnetic_order": "none"}, "notes_on_the_results": {"notes": ["Within 1.5 eV of the Fermi level the density of states, per eV and atom and averaged over about 0.1 eV, is highest (1.79) at −1.15 eV. Within 1.5 eV of the Fermi level it is lowest (0.30) at +0.55 eV.", "The remaining notes are on the crystal's structure and ground state.", "Another structure of this formula, one from OQMD in space group P6/mmm too but with its atoms arranged differently, lies 101 meV per atom below the crystal."]}, "run_times": {"this_property": ["Our DFT code, r²SCAN single point with density of states (18 atoms, 250 k-points, 1,088-point k-mesh for the density of states): 41 s on 16 vCPUs (Intel Xeon)."]}}